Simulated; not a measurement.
{"series": "surface segregation, as the face changes (dopant: Cd; its sublattice: cation sites; crystal: GaAs; cover: none)", "what_changes": "the face", "about": "These values are gathered from the members' own records, and the series may have further members that aren't given here. A pair of members is compared in the methods that have both. The methods disagree on it if two put it in opposite orders, each by more than any stated margin, and it's otherwise too close to tell if one is within that margin. Signs are counted likewise. A percentage is null where the mean size is within the margin. Agreement between methods doesn't show that they're right.", "quantities": [{"quantity": "the segregation energy from a deep layer to the lowest site in the outermost layer of the atoms that it replaces, with any cover left in place, in eV", "methods_and_checks": ["Plane-wave PAW DFT on slabs in the DFT code, with no zero-point terms. The structures were relaxed with r²SCAN+rVV10, and any other method is a single point on those. This sort of step missed our check against measurements. Against 6 measured segregation enthalpies on Si(001) and Ge(001), r²SCAN+rVV10 was off by 0.29 eV on average (53% of their mean size), and too low in 4. On the same structures the error was 0.30 eV (53%) in HSE06-D3(BJ), 0.26 eV (47%) in rev-vdW-DF2, 0.28 eV (51%) in RPBE. Of 9 differences over 0.3 eV between those cases, r²SCAN+rVV10 had the right sign in 8, and was off by 0.39 eV (72%) on average. The references are all one laboratory's, from growth that may not have reached equilibrium, and no compound was checked. RPBE has no dispersion term, so can put a state that dispersion binds, as it does a large adsorbed molecule, far too high. The methods' agreement is therefore also counted without it. "], "members": [{"member": "(001)-c(4×4)β", "note": "Its own record lists a doubt.", "r²SCAN+rVV10": -0.46, "HSE06-D3(BJ)": -0.67, "rev-vdW-DF2": -0.2, "RPBE": -0.21}, {"member": "(001)-β2(2×4)", "note": "Its own record lists a doubt. The program warned of one of its states in HSE06-D3(BJ).", "r²SCAN+rVV10": -0.46, "HSE06-D3(BJ)": -0.66, "rev-vdW-DF2": -0.3, "RPBE": -0.35}, {"member": "(110)", "note": "The program warned of one of its states in HSE06-D3(BJ).", "r²SCAN+rVV10": -0.43, "HSE06-D3(BJ)": -0.59, "rev-vdW-DF2": -0.27, "RPBE": -0.32}, {"member": "(111)A-2×2", "note": "The program warned of one of its states in HSE06-D3(BJ).", "r²SCAN+rVV10": -0.55, "HSE06-D3(BJ)": -0.62, "rev-vdW-DF2": -0.45, "RPBE": -0.46}, {"member": "(111)B-2×2", "note": "The program warned of one of its states in HSE06-D3(BJ).", "r²SCAN+rVV10": -0.15, "HSE06-D3(BJ)": -0.17, "rev-vdW-DF2": -0.13, "RPBE": -0.15}], "agreement": {"margin": 0.03, "all methods but RPBE": {"on_each_member's_sign": {"agree": 5, "disagree": 0}, "on_each_pair's_order": {"agree": 4, "disagree": 3, "too_close_to_tell": 3}}, "all methods": {"on_each_member's_sign": {"agree": 5, "disagree": 0}, "on_each_pair's_order": {"agree": 4, "disagree": 3, "too_close_to_tell": 3}}, "HSE06-D3(BJ) against r²SCAN+rVV10": {"on_each_member's_sign": {"agree": 5, "disagree": 0}, "on_each_pair's_order": {"agree": 4, "disagree": 2, "too_close_to_tell": 4}, "mean_difference": -0.132, "mean_absolute_difference_as_percent_of_the_mean_size": 32.2, "mean_absolute_difference_in_changes_between_members_as_percent_of_their_mean_size": 61.4}, "rev-vdW-DF2 against r²SCAN+rVV10": {"on_each_member's_sign": {"agree": 5, "disagree": 0}, "on_each_pair's_order": {"agree": 7, "disagree": 0, "too_close_to_tell": 3}, "mean_difference": 0.14, "mean_absolute_difference_as_percent_of_the_mean_size": 34.1, "mean_absolute_difference_in_changes_between_members_as_percent_of_their_mean_size": 65.1}, "RPBE against r²SCAN+rVV10": {"on_each_member's_sign": {"agree": 5, "disagree": 0}, "on_each_pair's_order": {"agree": 7, "disagree": 0, "too_close_to_tell": 3}, "mean_difference": 0.112, "mean_absolute_difference_as_percent_of_the_mean_size": 27.3, "mean_absolute_difference_in_changes_between_members_as_percent_of_their_mean_size": 62.7}}}, {"quantity": "the segregation energy from a deep layer to the lowest site in the second outermost layer of the atoms that it replaces, with any cover left in place, in eV", "methods_and_checks": ["Plane-wave PAW DFT on slabs in the DFT code, with no zero-point terms. The structures were relaxed with r²SCAN+rVV10, and any other method is a single point on those. This sort of step missed our check against measurements. Against 6 measured segregation enthalpies on Si(001) and Ge(001), r²SCAN+rVV10 was off by 0.29 eV on average (53% of their mean size), and too low in 4. On the same structures the error was 0.30 eV (53%) in HSE06-D3(BJ), 0.26 eV (47%) in rev-vdW-DF2, 0.28 eV (51%) in RPBE. Of 9 differences over 0.3 eV between those cases, r²SCAN+rVV10 had the right sign in 8, and was off by 0.39 eV (72%) on average. The references are all one laboratory's, from growth that may not have reached equilibrium, and no compound was checked. RPBE has no dispersion term, so can put a state that dispersion binds, as it does a large adsorbed molecule, far too high. The methods' agreement is therefore also counted without it. "], "members": [{"member": "(001)-c(4×4)β", "note": "Its own record lists a doubt.", "r²SCAN+rVV10": -0.08, "HSE06-D3(BJ)": -0.13, "rev-vdW-DF2": 0.0, "RPBE": 0.04}, {"member": "(001)-β2(2×4)", "note": "Its own record lists a doubt. The program warned of one of its states in HSE06-D3(BJ).", "r²SCAN+rVV10": -0.34, "HSE06-D3(BJ)": -0.53, "rev-vdW-DF2": -0.15, "RPBE": -0.19}, {"member": "(110)", "note": "The program warned of one of its states in HSE06-D3(BJ).", "r²SCAN+rVV10": -0.23, "HSE06-D3(BJ)": -0.2, "rev-vdW-DF2": -0.24, "RPBE": -0.28}, {"member": "(111)A-2×2", "note": "The program warned of one of its states in HSE06-D3(BJ).", "r²SCAN+rVV10": -0.29, "HSE06-D3(BJ)": -0.28, "rev-vdW-DF2": -0.25, "RPBE": -0.25}, {"member": "(111)B-2×2", "r²SCAN+rVV10": -0.09, "HSE06-D3(BJ)": -0.1, "rev-vdW-DF2": -0.1, "RPBE": -0.1}], "agreement": {"margin": 0.03, "all methods but RPBE": {"on_each_member's_sign": {"agree": 4, "disagree": 0, "too_close_to_tell": 1}, "on_each_pair's_order": {"agree": 6, "disagree": 2, "too_close_to_tell": 2}}, "all methods": {"on_each_member's_sign": {"agree": 4, "disagree": 1}, "on_each_pair's_order": {"agree": 6, "disagree": 2, "too_close_to_tell": 2}}, "HSE06-D3(BJ) against r²SCAN+rVV10": {"on_each_member's_sign": {"agree": 5, "disagree": 0}, "on_each_pair's_order": {"agree": 9, "disagree": 0, "too_close_to_tell": 1}, "mean_difference": -0.042, "mean_absolute_difference_as_percent_of_the_mean_size": 28.2, "mean_absolute_difference_in_changes_between_members_as_percent_of_their_mean_size": 69.4}, "rev-vdW-DF2 against r²SCAN+rVV10": {"on_each_member's_sign": {"agree": 4, "disagree": 0, "too_close_to_tell": 1}, "on_each_pair's_order": {"agree": 6, "disagree": 2, "too_close_to_tell": 2}, "mean_difference": 0.058, "mean_absolute_difference_as_percent_of_the_mean_size": 32.0, "mean_absolute_difference_in_changes_between_members_as_percent_of_their_mean_size": 68.1}, "RPBE against r²SCAN+rVV10": {"on_each_member's_sign": {"agree": 4, "disagree": 1}, "on_each_pair's_order": {"agree": 6, "disagree": 2, "too_close_to_tell": 2}, "mean_difference": 0.05, "mean_absolute_difference_as_percent_of_the_mean_size": 35.9, "mean_absolute_difference_in_changes_between_members_as_percent_of_their_mean_size": 73.6}}}]}